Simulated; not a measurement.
{"formula": "Sr4Bi2O", "space_group": "I4/mmm", "property": "barrier to an ion's migration", "of": {"ion": "Sr", "charge": 2, "mechanism": "vacancy", "path": "the easiest"}, "method": {"name": "r²SCAN+rVV10 in a supercell, on paths from nudged elastic bands in the learned potential PET-MAD", "program": "The DFT code, with UPET 0.3.1 and ASE 3.30 for the paths", "known_error": "For doubly charged ions in crystals without moments we have compared only four barriers with measurements, which plain r²SCAN missed by 0.1 to 0.3 eV, three of them too low."}, "notes": ["The barrier is the least energy, above the lowest form of one isolated vacancy, at which the hops that were found join into an endless path. The energy to make the vacancy, its binding to other defects, and zero-point motion are left out.", "The supercell has 63 atoms and repeats every 13.7 Å, with the crystal's lattice held. The vacancy is made by removing Sr²⁺, against a uniform background charge, so no polaron goes with it.", "The potential's own figures, the neighbours at the saddle and the size corrections come from structures that the learned potential PET-MAD relaxed and DFT didn't. The potential was trained on r²SCAN, and has no notion of charge.", "Each energy has its own size correction, for the strain between the defect and its periodic copies, which the potential finds in a cell of 252 atoms.", "An element's sites are numbered in the order in which the structure lists them.", "The search follows a limited number of forms and hops, and can miss a lower path.", "Fixed settings of the search for hops, unless a run says otherwise: BFGS relaxes the defect's forms to 0.015 eV/Å or for 150 steps, whichever comes first. Each hop is first relaxed halfway along, in up to 5 of the roomiest ways past the atoms in between. Only hops that may bear on a barrier, and a few more, get a band, by one of those ways. Another way gets one only if its middle lies below that band's top, so a lower way can be missed. A band starts with 5 to 9 images between its ends, and has springs of 1 eV/Å² and the improved tangent. FIRE moves it to 0.3 eV/Å or for 25 steps, and then, with its top image climbing and looser limits for the others, to 0.04 eV/Å or for 80 steps. A band that passes a resting place is split there. A top image that hasn't settled is then moved on its own, by BFGS. A hop is given up if its ends relax to other places, if over 0.12 eV/Å is left on its top image, or if an atom jumps over 2.2 Å between images. In a larger cell BFGS relaxes each form and saddle to 0.01 eV/Å or for 110 steps, with a saddle kept from moving along its unstable mode, or along its band if none is found. It counts as lost there if its fastest atom's distance to one of its 4 nearest neighbours changes by over 0.3 Å. Any band still running 120 minutes into the search is stopped, and so is any relaxation at 180 minutes.", "Fixed settings of the denser bands in PET-MAD: up to 12 hops that still have no saddle, and may decide the easiest path or the barrier that was asked for, get such bands from two starts, and keep the lower. Those have 7 to 35 images between their ends, whatever number the run has set, and springs of 5 eV/Å². FIRE moves them whole for up to 250 steps, and only then do their top images climb, by BFGS. They are given up 220 minutes into the search, and in this potential the search's other two limits on time are 180 minutes longer than usual.", "Fixed settings of DFT's correction of a hop: it takes up to 10 quasi-Newton steps, which start from the potential's force constants and move no atom over 0.2 Å. They end once the next is predicted to change the energy by under 0.02 eV, or 0.06 after the last that is allowed, and that change is added. A saddle whose first forces reach 0.15 eV/Å (rms) is also tested by a step off it, if any step is left.", "The values leave out spin–orbit coupling.", "The remaining notes are on the crystal's structure and ground state.", "Without spin–orbit coupling, the gap in r²SCAN+rVV10 of a compound of Pb, Bi or Po can be far wider than the real one, as it is in PbTe and Bi₂Te₃.", "With spin–orbit coupling a gap in r²SCAN+rVV10 is usually too narrow, so it needn't be nearer the real one than the gap without."], "caution": "Some of these results are doubtful; see the notes after them.", "values": {"barrier_eV": 0.91, "path_crosses_the_crystal": "in the ab plane", "hops_calculated_in_DFT": [{"between": "Sr1 and Sr1", "length_Å": 3.54, "direction": "along ⟨110⟩", "saddle_above_the_lowest_form_eV": 0.91}], "neighbours_of_the_moving_ion": {"at_the_limiting_saddle": "1 O at 2.22 Å and 2 Bi at 3.19 Å", "nearest_other_atom_there": "Sr at 3.58 Å", "nearest_O_there_had_they_not_moved": "1.86 Å", "nearest_O_when_it_is_on_its_lattice_site": "2 at 2.50 Å"}, "size_correction_in_the_barrier_eV": 0.01, "by_the_learned_potential_alone": {"barrier_eV": 0.95, "energies_along_the_limiting_hop_without_size_correction_eV": [0.01, 0.14, 0.66, 0.93, 0.65, 0.12, 0.0], "limiting_hop_bows_by_Å": 0.0}}, "structure": {"cell": {"a": 5, "c": 17.445}, "sites": [["Sr", "4c", 0, 0.5, 0], ["Sr", "4e", 0, 0, 0.1668], ["Bi", "4e", 0, 0, 0.361], ["O", "2a", 0, 0, 0]], "relaxed_in": "r²SCAN+rVV10", "starting_structure": "a calculated one from the Open Quantum Materials Database"}, "ground_state": {"method": "r²SCAN+rVV10", "program": "dft", "energy_above_hull_meV_per_atom": 0, "magnetic_order": "none"}, "notes_on_the_results": {"notes": ["As the potential relaxes it, without DFT, the vacancy is lowest at Sr1. It is 0.46 eV higher at Sr2.", "For the vacancy and the saddle, DFT's energy is that of a structure which the potential relaxed and DFT didn't, since DFT's forces on it were already small.", "On the potential's vacancy and saddle, r²SCAN+rVV10 found forces of 0.03 eV/Å (rms), for which the change from relaxing, under 0.02 eV, was only estimated.", "Of 7 candidate hops, the potential has a finished band for 5. The search dropped 1 of the 7 beforehand, for lying over about 5 eV halfway or for sliding to another resting place. With no correction for the cell's size, it has the limiting hop's top at 0.93 eV. The lowest hops that this calculation left to the potential are one from Sr1 to Sr2, of 3.84 Å in the bc plane, with its top at 1.43 eV; one from Sr2 to Sr2, of 4.57 Å, at 1.52 eV; one from Sr2 to Sr2, of 5.00 Å along a, at 1.88 eV. Those with no finished band include one from Sr1 to Sr1, of 5.00 Å along a, whose roughly relaxed middle lies at 3.14 eV.", "Joining hops into one network in all three directions takes 1.36 eV, by a calculation that rests partly on structures which only the potential relaxed.", "In the supercell the potential has 0.93 eV for the saddle that limits its own easiest path, and on the same structures, with no atom moved, a second potential, PET-OMat, has 0.87 eV."]}, "run_times": {"this_property": ["The learned potential PET-MAD, relaxations and nudged elastic bands for a vacancy's hops, then single points of the smaller cell in PET-OMat (62 atoms, at least 5 paths, minima and saddles relaxed again with 251 atoms): 43 min on 16 vCPUs (AMD EPYC).", "The learned potential PET-MAD, finite-difference Hessian to precondition DFT's steps, 2 runs (62 atoms): 47 to 49 s each on 4 vCPUs (AMD EPYC).", "r²SCAN+rVV10 single point, 2 runs (62 atoms, 1 k-point, charged cell): 15 to 16 s each on 16 vCPUs (AMD EPYC).", "Together these used 12 vCPU-hours."]}}